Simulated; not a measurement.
{"formula": "Tl2PuBr2Cl4", "space_group": "C2/m", "property": "effective masses", "method": {"name": "r²SCAN+rVV10 without spin–orbit coupling or phonons, as the bare bands' conductivity masses, averaged over each edge's carriers at 300 K", "program": "The DFT code and BoltzTraP2 26.3.1"}, "notes": ["A carrier's mass is the harmonic mean over directions.", "The distance to the next band is the least at one k-point, among the states within 0.1 eV of the edge.", "A density-of-states mass is that of one band with both spins which would hold as many carriers.", "The moments are held in their order, which a real crystal may have lost at 300 K. Another order, even of nearly the same energy, can halve or double a heavy mass.", "Values are capped at 50 mₑ. A heavier mass is only rough, and the interpolation's noise can make it far too light.", "In reality an actinide's 5f bands are much changed by spin–orbit coupling and by correlation, which are left out, so the figures for any edge that is made of them are only a rough guide.", "Coordinates of k are in the reciprocal axes of the conventional cell.", "The remaining notes are on the crystal's structure and ground state.", "A partly filled 5f shell has several states in r²SCAN, and a calculation can end in one that is up to 0.1 eV per atom above the lowest, with another gap and another ranking of the magnetic orders.", "r²SCAN puts the filled 5f levels of plutonium too high and the empty ones too low, so the real gap may be much wider than r²SCAN's, as it was by 1.5 to 2 eV in our tests of three dioxides.", "r²SCAN+rVV10 can choose the wrong magnetic order, or give one to a crystal that really has none."], "caution": "Some of these results are doubtful; see the notes after them.", "values": {"electron_mass_mₑ": 13, "electron_masses_by_direction_mₑ": {"along a": 5.8, "along b": 19, "normal to the ab plane": "over 50"}, "electron_density_of_states_mass_mₑ": 7.8, "effective_density_of_conduction_states_at_300_K_per_cm3": 5.4e+20, "conduction_bottom_at": "zone-boundary point k = (1, 0, −0.5)", "distance_to_the_next_conduction_band_of_its_spin_eV": 0.23, "distance_to_the_conduction_bottom_of_the_other_spin_eV": 1.07, "hole_mass_mₑ": 6.5, "hole_masses_by_direction_mₑ": {"at 4° from a": 4.0, "along b": 8.1, "at 4° from the normal to the ab plane": 11}, "hole_density_of_states_mass_mₑ": 4.9, "effective_density_of_valence_states_at_300_K_per_cm3": 2.7e+20, "valence_top_at": "Γ", "distance_to_the_next_valence_band_of_its_spin_eV": 0.0, "distance_to_the_valence_top_of_the_other_spin_eV": 0.37}, "structure": {"cell": {"a": 13.249, "b": 7.069, "c": 7.339, "beta": 126.68}, "sites": [["Tl", "4i", 0.2353, 0, 0.7668], ["Pu", "2a", 0, 0, 0], ["Br", "4i", 0.2565, 0, 0.3311], ["Cl", "8j", 0.0386, 0.2504, 0.7901]], "relaxed_in": "r²SCAN+rVV10", "starting_structure": "a calculated one from the Alexandria database"}, "ground_state": {"method": "r²SCAN+rVV10", "program": "dft", "energy_above_hull_meV_per_atom": 16, "magnetic_order": "ferromagnetic", "kind_of_order_is_decided_in_this_method": false}, "notes_on_the_results": {"notes": ["Electrons, whose edge lies at the zone-boundary point k = (1, 0, −0.5): 5.83 mₑ along a, 18.9 along b and 310 normal to the ab plane, with a harmonic mean of 13.2. Their density-of-states mass, that of one band with both spins which would hold as many carriers as all their valleys do, is 7.77 mₑ. At the edge's own wavevector, the next band of its spin lies 0.48 eV higher. Among the states within 0.1 eV of the edge, that vertical distance falls to about 0.23 eV. The other spin's edge lies about 1.07 eV higher.", "HSE06 puts the valence top at zone-boundary point k = (0.5, 0.5, −0.5), so the holes' masses may differ from these.", "The gap of these bands, 1.03 eV, is well under HSE06's, 2.15, so their edges may be other states than the real ones, or have other shapes.", "The remaining notes are on the crystal's structure and ground state.", "The ground state's moments on plutonium are the spins alone, without the orbital moments that spin–orbit coupling brings. The real moments on plutonium, and their order, may be quite different, or they may vanish.", "The magnetic order is undecided, since the lowest states are too close to rank with confidence. The spins lie 7.1 Å or more apart and hardly couple, so they would be paramagnetic at all but the lowest temperatures.", "The gap depends on the order: in r²SCAN+rVV10 and on the same k-points, another state, with opposed spins and no net moment, has a gap that is 0.06 eV wider."], "on_the_method": {"known_error": "We have no test on magnets or on bands as narrow as its electrons' and holes', whose masses depend strongly on the functional, and whose real carriers often hop as small polarons."}}, "run_times": {"this_property": ["r²SCAN+rVV10 single point with band energies, 5 runs (9 atoms, 144 k-points, spin-polarised): from 34 s (bands at 58 k-points) to 1.7 min (bands at 320 k-points) on 16 vCPUs (Intel Xeon), summing to 6.2 min.", "BoltzTraP2, band interpolation and Boltzmann transport (9 atoms, 7 bands, 487 irreducible k-points): 10 s on 4 vCPUs (AMD EPYC).", "Together these used 1.7 vCPU-hours."]}}